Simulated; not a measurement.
{"series": "Cd through openings in monolayer 1H-MoSe₂", "what_changes": "the opening", "about": "These values are gathered from the members' own records, and the series may have further members that aren't given here. A pair of members is compared in the methods that have both. The methods disagree on it if two put it in opposite orders, each by more than any stated margin, and it's otherwise too close to tell if one is within that margin. Signs are counted likewise. A percentage is null where the mean size is within the margin. Agreement between methods doesn't show that they're right.", "quantities": [{"quantity": "the barrier for one neutral atom to pass through, from where it lands on the upper face (0 where it falls into the opening; a low one can hide a deep trap, as it leaves out the energy to get away), in eV", "methods_and_checks": ["Plane-wave PAW DFT in our DFT code, on a neutral, free-standing sheet. r²SCAN+rVV10 (in TaS₂ and NbS₂, rev-vdW-DF2) relaxed the minima and paths, which the learned potential PET-MAD-S 1.6 proposed, and the other functionals are single points at its structures. The barriers are unchecked, as we found no measured one for a metal's passage through a known opening. Against related measurements, mostly on supported sheets or bulk crystals, r²SCAN+rVV10 missed two of our marks. Taking a top under the free atom's energy plus 0.3 eV as passable, it gave 4 of 5 reported outcomes (3 of them inferred with DFT's help), but not the only one that was blocked, Au at bilayer silica. For K on graphene it gave a binding 46% (0.46 eV) stronger, and a height just over 7% lower, than those on graphite, against marks of 25% and 7%. It met our marks on 6 bond lengths in graphene's holes (1.2% off on average; 4 are EXAFS fits of N-doped carbon powders) and on adatoms' sites and magnetism (5 of 6 right, but not Co's site). The search can miss a lower path or minimum. A second one, with other random starts and twice the effort, moved 5 of 58 random cases' barriers by over 0.1 eV: one down by 0.4 eV (53%), and four up by 8 to 14%. Another learned potential led DFT to a barrier over 0.1 eV lower in 2 of 27 (by 4 to 5%), and to such a deeper minimum in 1 of 28 (by 7% of its binding). Cells about twice as large moved 10 barriers by 0.05 eV on average (1.5% of their mean, but 45% of the smallest), and their binding energies by up to 7%, though the cases that depend most on the k-mesh weren't among them. In 4 cases VASP, on the same structures, differed by up to 0.02 eV in the barrier (at most 8%) and up to 0.13 eV in the binding energy (29% of that one)."], "members": [{"member": "O in place of one Se of the upper face", "r²SCAN+rVV10": 4.96, "HSE06+rVV10": 4.45, "rev-vdW-DF2": 5.26, "RPBE": 5.58}, {"member": "no defect", "r²SCAN+rVV10": 5.13, "HSE06+rVV10": 4.71, "rev-vdW-DF2": 5.49, "RPBE": 6.04}, {"member": "one Mo vacancy", "note": "From above the atom relaxes as far as it does from below, so no barrier was found on the way in. What holds it back is the depth of its minimum. Another drop stopped further out, at a height of 3.6 Å and 1.9 eV higher in r²SCAN+rVV10, and the hop in from there wasn't climbed. In r²SCAN+rVV10 the opening holds the atom 2.3 eV more tightly than the perfect sheet does, so getting away costs more than passing.", "r²SCAN+rVV10": 0.0}, {"member": "one Se vacancy in the upper face", "r²SCAN+rVV10": 4.89, "HSE06+rVV10": 4.9, "rev-vdW-DF2": 4.84, "RPBE": 4.8}, {"member": "two Se vacancies, one in each face and as close as they can be", "note": "In r²SCAN+rVV10 the cell's moment is 2 μB at the upper landing and 0 at the top, so the barrier assumes that the spin changes freely on the way.", "r²SCAN+rVV10": 2.03, "HSE06+rVV10": 1.35, "rev-vdW-DF2": 2.18, "RPBE": 2.51}, {"member": "a vacancy of one Mo and three of its Se neighbours (cut from the upper face)", "note": "A negative barrier means that those single points put the top's structure under the landing's, so that they show no barrier at that structure. In r²SCAN+rVV10 the opening holds the atom 1.1 eV more tightly than the perfect sheet does, so getting away costs more than passing.", "r²SCAN+rVV10": 0.28, "HSE06+rVV10": 0.24, "rev-vdW-DF2": 0.37, "RPBE": 0.35}, {"member": "two neighbouring empty Se columns", "r²SCAN+rVV10": 0.95, "HSE06+rVV10": 1.06, "rev-vdW-DF2": 0.64, "RPBE": 0.2}, {"member": "a vacancy of one Mo and all its six Se neighbours", "note": "From above the atom relaxes as far as it does from below, so no barrier was found on the way in. What holds it back is the depth of its minimum. In r²SCAN+rVV10 the opening holds the atom 3.3 eV more tightly than the perfect sheet does, so getting away costs more than passing. ", "r²SCAN+rVV10": 0.0}], "agreement": {"margin": 0.1, "all methods": {"on_each_member's_sign": {"agree": 6, "disagree": 0}, "on_each_pair's_order": {"agree": 12, "disagree": 3}}, "HSE06+rVV10 against r²SCAN+rVV10": {"on_each_member's_sign": {"agree": 6, "disagree": 0}, "on_each_pair's_order": {"agree": 13, "disagree": 1, "too_close_to_tell": 1}, "mean_difference": -0.255, "mean_absolute_difference_as_percent_of_the_mean_size": 9.7, "mean_absolute_difference_in_changes_between_members_as_percent_of_their_mean_size": 15.0}, "rev-vdW-DF2 against r²SCAN+rVV10": {"on_each_member's_sign": {"agree": 6, "disagree": 0}, "on_each_pair's_order": {"agree": 14, "disagree": 0, "too_close_to_tell": 1}, "mean_difference": 0.09, "mean_absolute_difference_as_percent_of_the_mean_size": 6.9, "mean_absolute_difference_in_changes_between_members_as_percent_of_their_mean_size": 11.4}, "RPBE against r²SCAN+rVV10": {"on_each_member's_sign": {"agree": 6, "disagree": 0}, "on_each_pair's_order": {"agree": 13, "disagree": 1, "too_close_to_tell": 1}, "mean_difference": 0.207, "mean_absolute_difference_as_percent_of_the_mean_size": 16.0, "mean_absolute_difference_in_changes_between_members_as_percent_of_their_mean_size": 27.7}}}, {"quantity": "the atom's binding energy in the deepest minimum that was found at the opening with the sheet's atoms in their places, from the free atom (positive where it binds), in eV", "methods_and_checks": ["Plane-wave PAW DFT in our DFT code, on a neutral, free-standing sheet. r²SCAN+rVV10 (in TaS₂ and NbS₂, rev-vdW-DF2) relaxed the minima and paths, which the learned potential PET-MAD-S 1.6 proposed, and the other functionals are single points at its structures. The barriers are unchecked, as we found no measured one for a metal's passage through a known opening. Against related measurements, mostly on supported sheets or bulk crystals, r²SCAN+rVV10 missed two of our marks. Taking a top under the free atom's energy plus 0.3 eV as passable, it gave 4 of 5 reported outcomes (3 of them inferred with DFT's help), but not the only one that was blocked, Au at bilayer silica. For K on graphene it gave a binding 46% (0.46 eV) stronger, and a height just over 7% lower, than those on graphite, against marks of 25% and 7%. It met our marks on 6 bond lengths in graphene's holes (1.2% off on average; 4 are EXAFS fits of N-doped carbon powders) and on adatoms' sites and magnetism (5 of 6 right, but not Co's site). The search can miss a lower path or minimum. A second one, with other random starts and twice the effort, moved 5 of 58 random cases' barriers by over 0.1 eV: one down by 0.4 eV (53%), and four up by 8 to 14%. Another learned potential led DFT to a barrier over 0.1 eV lower in 2 of 27 (by 4 to 5%), and to such a deeper minimum in 1 of 28 (by 7% of its binding). Cells about twice as large moved 10 barriers by 0.05 eV on average (1.5% of their mean, but 45% of the smallest), and their binding energies by up to 7%, though the cases that depend most on the k-mesh weren't among them. In 4 cases VASP, on the same structures, differed by up to 0.02 eV in the barrier (at most 8%) and up to 0.13 eV in the binding energy (29% of that one)."], "members": [{"member": "O in place of one Se of the upper face", "r²SCAN+rVV10": 0.52, "HSE06+rVV10": 0.49, "rev-vdW-DF2": 0.35, "RPBE": -0.21}, {"member": "no defect", "r²SCAN+rVV10": 0.25, "HSE06+rVV10": 0.26, "rev-vdW-DF2": 0.17, "RPBE": -0.16}, {"member": "one Mo vacancy", "r²SCAN+rVV10": 2.58, "HSE06+rVV10": 2.89, "rev-vdW-DF2": 1.73, "RPBE": 1.0}, {"member": "one Se vacancy in the upper face", "r²SCAN+rVV10": 1.0, "HSE06+rVV10": 1.35, "rev-vdW-DF2": 0.38, "RPBE": -0.28}, {"member": "two Se vacancies, one in each face and as close as they can be", "r²SCAN+rVV10": 0.53, "HSE06+rVV10": 0.67, "rev-vdW-DF2": 0.01, "RPBE": -0.58}, {"member": "a vacancy of one Mo and three of its Se neighbours (cut from the upper face)", "r²SCAN+rVV10": 1.31, "HSE06+rVV10": 1.48, "rev-vdW-DF2": 0.88, "RPBE": 0.27}, {"member": "two neighbouring empty Se columns", "r²SCAN+rVV10": 1.19, "HSE06+rVV10": 1.3, "rev-vdW-DF2": 0.81, "RPBE": 0.07}, {"member": "a vacancy of one Mo and all its six Se neighbours", "r²SCAN+rVV10": 3.57, "HSE06+rVV10": 3.43, "rev-vdW-DF2": 3.06, "RPBE": 2.58}], "agreement": {"margin": 0.1, "all methods": {"on_each_member's_sign": {"agree": 3, "disagree": 4, "too_close_to_tell": 1}, "on_each_pair's_order": {"agree": 21, "disagree": 3, "too_close_to_tell": 4}}, "HSE06+rVV10 against r²SCAN+rVV10": {"on_each_member's_sign": {"agree": 8, "disagree": 0}, "on_each_pair's_order": {"agree": 26, "disagree": 0, "too_close_to_tell": 2}, "mean_difference": 0.115, "mean_absolute_difference_as_percent_of_the_mean_size": 11.5, "mean_absolute_difference_in_changes_between_members_as_percent_of_their_mean_size": 15.6}, "rev-vdW-DF2 against r²SCAN+rVV10": {"on_each_member's_sign": {"agree": 7, "disagree": 0, "too_close_to_tell": 1}, "on_each_pair's_order": {"agree": 24, "disagree": 1, "too_close_to_tell": 3}, "mean_difference": -0.445, "mean_absolute_difference_as_percent_of_the_mean_size": 32.5, "mean_absolute_difference_in_changes_between_members_as_percent_of_their_mean_size": 22.6}, "RPBE against r²SCAN+rVV10": {"on_each_member's_sign": {"agree": 3, "disagree": 4, "too_close_to_tell": 1}, "on_each_pair's_order": {"agree": 23, "disagree": 2, "too_close_to_tell": 3}, "mean_difference": -1.03, "mean_absolute_difference_as_percent_of_the_mean_size": 75.4, "mean_absolute_difference_in_changes_between_members_as_percent_of_their_mean_size": 31.6}}}]}